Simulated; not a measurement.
{"formula": "Ba3SrPt", "space_group": "C2/m", "property": "relaxed structure and formation energy", "method": {"name": "r²SCAN+rVV10", "program": "our DFT code", "known_error": "On crystals of molecules or chains in our tests, it missed measured formation enthalpies by 0.07 eV per atom and volumes by 3% on average. Its competing phases and elements may have used any of our builds. Put on one zero, their energies agreed within 0.13 meV per atom in nine of ten, but about one magnetic run in fifty ended in another state."}, "notes": ["A learned potential took the relaxation's first steps, and DFT finished it. No distortion of lower symmetry was looked for, except any that an order of spins or orbitals brings, so the crystal may be unstable against one.", "The values with spin–orbit coupling rest on a further run, with no atom moved and the spins started along c. All the others leave it out. In our tests on six compounds, our DFT code and VASP differed by 0.01 eV per atom on average in the coupling's effect on the formation energy.", "The hull is built from a list of measured and predicted phases of these elements, in the same method. Most of those were relaxed by a learned potential and then loosely by DFT, which in a few left the potential's cell as it was.", "In our tests the cohesive energies of 22 transition metals missed by 0.4 eV per atom on average, and a compound carries its elements' errors in proportion.", "The states at the Fermi level are averaged over about 0.1 eV.", "A label such as Ba1 counts that element's sites, in the structure's order.", "The formation energy is relative to bcc Ba, fcc Sr (ferromagnetic in r²SCAN+rVV10, unlike the real metal; the moments lower that metal by about 8 meV per Sr atom) and fcc Pt.", "Our list of phases has no other structure of this formula, so none was compared.", "r²SCAN+rVV10 can give a metal moments that are too large, or that the real one lacks, and can choose the wrong order."], "caution": "Some of these results are doubtful; see the notes after them.", "values": {"formation_energy_eV_per_atom": -0.435, "energy_above_hull_meV_per_atom": 0, "cohesive_energy_eV_per_atom": 3.38, "band_gap_eV": 0.0, "states_at_fermi_level_per_eV_per_atom": 0.64, "unenhanced_sommerfeld_coefficient_mJ_per_K2_per_mol_of_atoms": 1.5, "density_g_per_cm3": 4.54, "volume_Å3_per_atom": 50.82, "magnetic_order": "ferromagnetic", "kind_of_order_is_decided_in_this_method": false, "net_moment_μB_per_formula_unit": 0.41, "formation_energy_with_spin_orbit_eV_per_atom": -0.409, "band_gap_with_spin_orbit_eV": 0.0, "states_at_fermi_level_with_spin_orbit_per_eV_per_atom": 0.65, "dimensions_of_bonding": 1, "is_polar": false, "nearest_neighbours_Å": {"Sr–Pt": 3.02, "Ba–Pt": 3.06}, "neighbours": {"Ba1": "1 Pt at 3.06 Å", "Ba2": "2 Pt at 3.10 and 3.12 Å (95° apart)", "Sr": "1 Pt at 3.02 Å", "Pt1": "6 Ba (2 at 3.06 and 4 at 3.12 Å) [octahedron, angles 85 to 95°]", "Pt2": "2 Sr at 3.02 Å and 4 Ba at 3.10 Å"}, "lowest_mixture_of_other_formulas": [{"formula": "Ba2SrPt", "space_group": "Immm", "share_of_atoms": 0.693, "formation_energy_eV_per_atom": -0.539, "structure_is_from": "our own calculations"}, {"formula": "Ba13Sr2", "space_group": "P-1", "share_of_atoms": 0.2, "formation_energy_eV_per_atom": -0.021, "structure_is_from": "Alexandria"}, {"formula": "Ba3Pt", "space_group": "R-3", "share_of_atoms": 0.107, "formation_energy_eV_per_atom": -0.534, "structure_is_from": "our own calculations"}], "energy_above_that_mixture_meV_per_atom": -1}, "structure": {"cell": {"a": 15.127, "b": 9.167, "c": 7.597, "beta": 105.23}, "sites": [["Ba", "4i", 0.1319, 0, 0.7563], ["Ba", "8j", 0.1127, 0.252, 0.2314], ["Sr", "4i", 0.3749, 0, 0.2504], ["Pt", "2a", 0, 0, 0], ["Pt", "2b", 0, 0.5, 0]], "relaxed_in": "r²SCAN+rVV10", "before_relaxation": {"source": "a calculated one from the Alexandria database", "space_group": "C2/m", "cell": {"a": 15.296, "b": 9.258, "c": 7.417, "beta": 90.05}, "sites": [["Ba", "4i", 0.1593, 0, 0.7431], ["Ba", "8j", 0.0859, 0.2513, 0.2268], ["Sr", "4i", 0.3443, 0, 0.2468], ["Pt", "2a", 0, 0, 0], ["Pt", "2b", 0, 0.5, 0]]}}, "notes_on_the_results": {"notes": ["The crystal's relaxation moved far from the starting structure.", "The strongest bonds, judged by their lengths, form chains, and the shortest contact between those is Ba–Ba at 4.46 Å.", "The magnetic order is undecided, since no order with opposed spins was tried.", "The Ba–Ba contact of 4.46 Å isn't counted as a bond, but is at most 5% longer than the bonds in Ba metal, so the crystal's bonding may well be three-dimensional after all."]}, "run_times": {"relaxation_and_ground_state": ["The learned potential PET-MAD, first guess at the structure, which DFT may not use (10 atoms): 14 s on 4 vCPUs (Intel Xeon).", "Our DFT code, r²SCAN+rVV10 single point, 2 runs (10 atoms): 11 s (64 k-points, light settings) and 54 s (24 k-points, spin-polarised) on 4 vCPUs (AMD EPYC).", "Our DFT code, r²SCAN+rVV10 single point, 2 runs (10 atoms, 64 k-points, spin-polarised, light settings): 22 to 29 s each on 16 vCPUs (AMD EPYC).", "Our DFT code, r²SCAN+rVV10 relaxation, 5 runs (10 atoms): from 18 s (80 k-points, 6 steps) to 4.1 min (80 k-points, spin-polarised, 17 steps) on 16 vCPUs (AMD EPYC), summing to 6.2 min.", "Our DFT code, r²SCAN+rVV10 single point with band energies (10 atoms, 168 k-points, bands at 162 k-points, spin-polarised): 95 s on 16 vCPUs (AMD EPYC).", "Our DFT code, r²SCAN+rVV10 single point with density of states (10 atoms, 48 k-points, 384-point k-mesh for the density of states, spin-polarised): 45 s on 16 vCPUs (AMD EPYC).", "Our DFT code, r²SCAN+rVV10+SOC single point with density of states (10 atoms, 48 k-points, 384-point k-mesh for the density of states): 2.5 min on 16 vCPUs (AMD EPYC).", "Together these used 3.3 vCPU-hours."]}}